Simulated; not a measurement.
{"formula": "Y2ZrCu4Si4", "space_group": "Immm", "property": "orbital make-up of the electronic states", "method": {"name": "r²SCAN, with Löwdin's projections of the states", "program": "our DFT code", "known_error": "In our tests on 61 crystals, our DFT code and VASP agreed within 0.05 eV on a centre and 1 point on a share nine times in ten, but another choice of orbitals often changes a share by 10 to 60% of itself, and typically moves a centre by 0.1 eV, or by 0.3 for an early metal's d and 0.7 for a metal's p."}, "notes": ["Our DFT code projects the states on free atoms' orbitals, made orthogonal by Löwdin's method, and our own script averages over energy, so counts and shares are approximate.", "A shell's centre is the mean energy of the middle 80% of its filled states, over all its element's atoms, and its marks are the means around their 10% and 90% points. Its count includes its share of the bonds, so a formally empty shell has one too.", "Energies are from the Fermi level, and states are counted down to −12 eV, or −17 for Y 4d, Zr 4d and Si 3p. A shell may have gaps between its marks, so its centre is a mean and needn't be a level. Weight in a distant band can pull a mark far out, and the centre too.", "Densities of states are of both spins, and are converged to about 5%, except beside narrow peaks and in dips. Those at the Fermi level are averaged over about 0.1 eV, so beside a steep edge they take in its tail.", "The rest of the states lies in shells that aren't named, such as most elements' outer s, or in no orbital, as between the atoms. Most metals' empty p shells aren't projected on, so their neighbours' counts and shares take in part of that weight.", "The d shell of Y is wide enough to take in part of the neighbours' states, so its weight in the filled states and at the Fermi level can be too high."], "structure": {"cell": {"a": 4.099, "b": 6.405, "c": 13.443}, "sites": [["Y", "4i", 0, 0, 0.3702], ["Zr", "2b", 0, 0.5, 0.5], ["Cu", "8l", 0, 0.1893, 0.168], ["Si", "4g", 0, 0.3056, 0], ["Si", "4j", 0.5, 0, 0.2122]], "relaxed_in": "r²SCAN", "starting_structure": "a calculated one from the Open Quantum Materials Database"}, "values": {"filled_shells": {"Y 4d": {"electrons_per_atom": 2.4, "centre_eV": -3.12, "lower_mark_eV": -8.0, "upper_mark_eV": -0.7}, "Zr 4d": {"electrons_per_atom": 3.1, "centre_eV": -2.42, "lower_mark_eV": -6.4, "upper_mark_eV": -0.6}, "Cu 3d": {"electrons_per_atom": 9.7, "centre_eV": -3.79, "lower_mark_eV": -4.8, "upper_mark_eV": -2.5}, "Si 3p": {"electrons_per_atom": 3.3, "centre_eV": -3.34, "lower_mark_eV": -6.1, "upper_mark_eV": -1.2}}, "states_at_the_fermi_level_per_eV_per_atom": 0.29, "mean_states_per_eV_per_atom_in_ranges_from_the_fermi_level": {"−1.5 to 0 eV": 0.37, "−0.3 to 0 eV": 0.21, "0 to 0.3 eV": 0.3, "0 to 1.5 eV": 0.34}, "shares_at_the_fermi_level_percent": {"Zr 4d": 31, "Y 4d": 24, "Si 3p": 22, "Cu 3d": 10, "the rest": 13}, "states_at_the_fermi_level_per_eV_per_atom_of_its_element": {"Y 4d": 0.39, "Zr 4d": 0.99, "Cu 3d": 0.082, "Si 3p": 0.17}}, "ground_state": {"method": "r²SCAN", "program": "our DFT code", "energy_above_hull_meV_per_atom": 38, "magnetic_order": "none"}, "notes_on_the_results": {"notes": ["Within 1.5 eV of the Fermi level the density of states, per eV and atom and averaged over about 0.1 eV, is highest (0.75) at the lower end of that range. Within 1.5 eV of the Fermi level it is lowest (0.17) at −0.30 eV."]}, "run_times": {"this_property": ["Our DFT code, r²SCAN single point with density of states (11 atoms, 9×9×9 k-mesh, 17×17×17 k-mesh for the density of states): 48 s on 16 vCPUs (AMD EPYC)."]}}